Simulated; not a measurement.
{"formula": "Ag2HgSnI6", "space_group": "P1", "property": "relaxed structure and formation energy", "method": {"name": "r²SCAN+rVV10", "program": "our DFT code"}, "notes": ["The values with spin–orbit coupling rest on a further run, with no atom moved. All the others leave it out. In our tests on six compounds, our DFT code and VASP differed by 0.01 eV per atom on average in the coupling's effect on the formation energy.", "The hull is built from a list of measured and predicted phases of these elements, in the same method. Most of those were relaxed by a learned potential and then loosely by DFT, which in a few left the potential's cell as it was.", "In our tests the cohesive energies of 22 transition metals missed by 0.4 eV per atom on average, and a compound carries its elements' errors in proportion.", "A label such as Ag1 counts that element's sites, in the structure's order.", "Our list of phases has no other structure of this formula, so none was compared.", "r²SCAN+rVV10 puts Cu's and Ag's filled d levels too high, so such a compound's gap is typically 1 to 2 eV too narrow, and can close."], "caution": "Some of these results are doubtful; see the notes after them.", "values": {"formation_energy_eV_per_atom": -0.335, "energy_above_hull_meV_per_atom": 29, "cohesive_energy_eV_per_atom": 2.26, "band_gap_eV": 1.58, "gap_is_direct": false, "least_direct_gap_eV": 1.79, "density_g_per_cm3": 5.86, "volume_Å3_per_atom": 36.77, "magnetic_order": "none", "formation_energy_with_spin_orbit_eV_per_atom": -0.323, "band_gap_with_spin_orbit_eV": 1.48, "least_direct_gap_with_spin_orbit_eV": 1.65, "dimensions_of_bonding": 3, "is_polar": true, "nearest_neighbours_Å": {"Hg–I": 2.74, "Ag–I": 2.76, "Sn–I": 3.03}, "neighbours": {"Ag1": "6 I at 2.96 to 3.21 Å [AgI₆ octahedron, angles 81 to 96°]", "Ag2": "4 I (1 at 2.76, 2 at 2.77 and 1 at 3.36 Å) and 1 Hg at 3.25 Å [AgI₄, with angles of 86, 89, 119 and 120°]", "Hg": "4 I (1 at 2.74, 2 at 2.75 and 1 at 3.59 Å) and 1 Ag at 3.25 Å [HgI₃ trigonal plane; 1 more I at 4.22 Å]", "Sn": "6 I at 3.03 to 3.38 Å [SnI₆ octahedron, uneven bonds, angles 82 to 96°]", "I1 and I3": "2 Ag at 2.76 to 2.96 Å and 1 Sn at 3.03 to 3.06 Å", "I2": "2 Ag at 2.77 and 2.97 Å, 1 Sn at 3.10 Å and 1 Hg at 3.59 Å", "I4": "1 Hg at 2.75 Å, 2 Ag at 3.21 and 3.36 Å and 1 Sn at 3.38 Å", "I5 and I6": "1 Hg at 2.74 to 2.75 Å, 1 Ag at 3.06 to 3.09 Å and 1 Sn at 3.27 to 3.31 Å"}, "lowest_mixture_of_other_formulas": [{"formula": "AgI", "space_group": "P6_3mc", "share_of_atoms": 0.4, "formation_energy_eV_per_atom": -0.269, "structure_is_from": "the Materials Project"}, {"formula": "HgI2", "space_group": "Cmc2_1", "share_of_atoms": 0.3, "formation_energy_eV_per_atom": -0.332, "structure_is_from": "the Materials Project"}, {"formula": "SnI2", "space_group": "P3m1", "share_of_atoms": 0.3, "formation_energy_eV_per_atom": -0.523, "structure_is_by_analogy": true}], "energy_above_that_mixture_meV_per_atom": 29}, "structure": {"cell": {"a": 7.43, "b": 7.811, "c": 7.798, "alpha": 60.38, "beta": 69.15, "gamma": 80.21}, "sites": [["Ag", "1a", 0, 0, 0], ["Ag", "1a", 0.2107, 0.659, 0.6058], ["Hg", "1a", 0.7431, 0.6624, 0.7622], ["Sn", "1a", 0.9744, 0.3276, 0.3568], ["I", "1a", 0.2073, 1.0124, 0.2554], ["I", "1a", 0.2267, 0.6644, 0.9531], ["I", "1a", 0.2344, 0.3075, 0.5955], ["I", "1a", 0.6927, 0.6958, 0.4137], ["I", "1a", 0.7161, 0.2999, 0.1027], ["I", "1a", 0.71, 0.9965, 0.805]], "relaxed_in": "r²SCAN+rVV10", "before_relaxation": {"source": "a calculated one from the Alexandria database", "space_group": "P1", "cell": {"a": 7.84, "b": 7.862, "c": 7.962, "alpha": 60.57, "beta": 68.95, "gamma": 79.65}, "sites": [["Ag", "1a", 0, 0, 0], ["Ag", "1a", 0.2672, 0.6418, 0.5888], ["Hg", "1a", 0.6469, 0.6377, 0.8336], ["Sn", "1a", 0.9659, 0.3024, 0.378], ["I", "1a", 0.1833, 0.9872, 0.2723], ["I", "1a", 0.2107, 0.6437, 0.9644], ["I", "1a", 0.2206, 0.2874, 0.6031], ["I", "1a", 0.6789, 0.6616, 0.4569], ["I", "1a", 0.7118, 0.274, 0.1337], ["I", "1a", 0.717, 0.9817, 0.8233]]}}, "notes_on_the_results": {"notes": ["DFT reaches this structure both by itself and after a learned potential has taken the relaxation's first steps. No distortion of lower symmetry was looked for, except any that an order of spins or orbitals brings, so the crystal may be unstable against one.", "The crystal's relaxation moved far from the starting structure.", "Through its 6 I, Ag1 shares edges with 3 Sn, and corners with 4 Ag (Ag–I–Ag 110 to 136°) and 4 Hg. Through its 4 I, Ag2 shares an edge with 1 Hg, and corners with 4 Ag (Ag–I–Ag 110 to 136°) and 4 Sn. Through its 4 I, Hg shares an edge with 1 Ag, and corners with 4 Ag and 4 Sn. Through its 6 I, Sn shares edges with 3 Ag, and corners with 4 Ag and 4 Hg.", "The formation energy is relative to fcc Ag, solid Hg, grey Sn and solid I₂.", "No moments survive from a start with parallel spins.", "The band gap is indirect, from a point near k = (−0.12, 0.32, 0.3) to a point near k = (0.36, −0.33, 0.34). The least direct gap lies at a point near k = (0.3, −0.32, 0.34). Here k is in the reciprocal axes of the conventional cell."], "on_the_method": {"known_error": "On compounds with a large volume per atom in our tests, it missed measured formation enthalpies by 0.06 eV per atom and volumes by 1.7% on average. Its competing phases and elements may have used any of our builds. Put on one zero, their energies agreed within 0.13 meV per atom in nine of ten, but about one magnetic run in fifty ended in another state."}}, "run_times": {"relaxation_and_ground_state": ["The learned potential PET-MAD, first guess at the structure, which DFT may not use (10 atoms): 9 s on 4 vCPUs (Intel Xeon).", "Our DFT code, r²SCAN+rVV10 single point, 2 runs (10 atoms, 3×3×3 k-mesh, spin-polarised): 23 to 24 s each on 16 vCPUs (Intel Xeon).", "Our DFT code, r²SCAN+rVV10 single point (10 atoms, 3×3×3 k-mesh): 27 s on 4 vCPUs (Intel Xeon).", "Our DFT code, r²SCAN+rVV10 relaxation, 3 runs (10 atoms): from 24 s (3×3×3 k-mesh, 11 steps) to 52 s (3×3×3 k-mesh, 13 steps) on 16 vCPUs (Intel Xeon), summing to 1.8 min.", "Our DFT code, r²SCAN+rVV10 single point with band energies, 3 runs (10 atoms, 3×3×3 k-mesh): from 18 s (bands at 61 k-points) to 33 s (bands at 126 k-points) on 16 vCPUs (Intel Xeon), summing to 72 s.", "Our DFT code, r²SCAN+rVV10+SOC single point with band energies (10 atoms, 3×3×3 k-mesh, bands at 15 k-points): 50 s on 16 vCPUs (Intel Xeon).", "Together these used 76 vCPU-minutes."]}}